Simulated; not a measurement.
{"formula": "SrAgP", "space_group": "P6_3/mmc", "property": "point defect", "of": {"defect": "S on P's site"}, "method": {"name": "HSE06 supercell at one k-point, with the atoms held where r²SCAN left them after a search in PBEsol, and corrected for its size", "program": "VASP 6.6.1, with our DFT code for the band gap and the permittivities, and pydefect 0.10.1 for the correction", "known_error": "Twenty donors' levels were 0.13 eV from measured ones on average, but the eight deeper than 0.1 eV were 0.3 off and the worst 1.2."}, "notes": ["Charges from +1 to −1 were calculated, in a supercell of 48 atoms whose images lie 11.3 Å apart. There, at one mean-value k-point, away from Γ, VASP relaxed ten defect structures with PBEsol, and then, with r²SCAN, the best at each charge that the defect held. A relaxation stops, often at its first step in the second functional, once it is predicted to gain under 4 meV more in the first or 8 meV in the second, and that gain is counted. One that runs out of steps may have up to 50 meV left. The size correction (after Kumagai and Oba) uses a static permittivity of 20 to 24 by axis.", "Only the nearest neighbours are listed, so longer bonds may be left out.", "A shallow level's depth isn't the hybrid's own, since the model takes its mass and permittivity from the study in r²SCAN."], "caution": "Some of these results are doubtful; see the notes after them.", "structure": {"cell": {"a": 4.407, "c": 8.321}, "sites": [["Sr", "2a", 0, 0, 0], ["Ag", "2c", "1/3", "2/3", 0.25], ["P", "2d", "1/3", "2/3", 0.75]], "relaxed_in": "r²SCAN", "starting_structure": "a measured one from the Crystallography Open Database"}, "values": {"host_band_gap_eV": 0.89, "stable_charges": [1, 0], "transition_levels": [{"charges": "+1/0", "above_valence_band_eV": 0.89, "below_conduction_band_eV": 0.0, "kind": "shallow donor"}]}, "ground_state": {"method": "r²SCAN", "program": "our DFT code", "energy_above_hull_meV_per_atom": 0, "magnetic_order": "none"}, "notes_on_the_results": {"notes": ["VASP then ran HSE06 on two of the defect's structures and on the perfect cell, with the atoms held. Those are the states that were stable in r²SCAN or might become so, and the hybrid hasn't tested any other charge. The valence-band top is the perfect cell's highest level, moved by r²SCAN's step from its k-point to the true top, and the gap of 0.9 eV is HSE06's by our DFT code.", "As the Fermi level rises through the gap, the defect's charge goes from +1 to 0. (+1/0) is shallow: no deeper state of its electron was found, and a hydrogen-like model with a calculated band mass of 0.11 free-electron masses binds it by under 0.01 eV. No negative state was found to be stable in the gap.", "Counting from the valence-band top, the study from r²SCAN's energies, in the same gap, has (+1/0) shallow, under 0.01 eV from the conduction-band bottom by a hydrogen-like model.", "At a charge of +1, it has 3 Ag at 2.67 Å and 6 Sr at 3.31 Å, where P had 3 Ag at 2.54 Å and 6 Sr at 3.29 Å.", "In HSE06 some of the charge is in a band at a charge of 0, so that state is left out.", "At a charge of −1 the extra electrons spread widely from each of the search's usual starting structures that settled in PBEsol, whose conduction band lies too low. So four distorted starting structures were relaxed again at a k-point where that band lies 0.13 eV higher. None gave a settled structure with those electrons localised in the gap. A DX centre isn't ruled out.", "These further numbers aren't settled. A state at a charge of 0 isn't counted, since some of the charge is in a band. If it is counted, then by HSE06's own states, at +1 and 0, (+1/0) lies 0.08 eV inside the conduction band. The energy of so spread an electron depends on the cell. At its one k-point, the perfect crystal's lowest empty level lies 0.32 eV above the conduction-band bottom, and the electron gains up to 0.12 eV by exchange with itself.", "The remaining notes are on the crystal's structure and ground state.", "At its size, the gap in r²SCAN is typically 20 to 40% too narrow, by our tests, and can be under half the real one."]}, "run_times": {"this_property": ["Our DFT code, r²SCAN single point (6 atoms, 75 k-points): 5 s on 4 vCPUs (AMD EPYC).", "Our DFT code, HSE06 single point with band energies (6 atoms, 144 k-points, bands at 1 k-point): 20 s on 16 vCPUs (AMD EPYC).", "Our DFT code, r²SCAN single point with band energies (6 atoms, 196 k-points, bands at 4 k-points): 8 s on 4 vCPUs (AMD EPYC).", "Our DFT code, r²SCAN DFPT Γ-point phonons, permittivity and Born charges with their ground state (6 atoms, 405 k-points, further k-points of its own for the field's response): 49 s on 16 vCPUs (AMD EPYC).", "pydefect, finite-size charge corrections, 10 runs: 2 s each on 4 vCPUs (AMD EPYC), summing to 20 s.", "Its runs, timed or not, include those on the perfect crystal, and the semilocal search for the defect's structures."]}}